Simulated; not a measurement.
{"formula": "La11Mg9Ni4", "space_group": "Cmmm", "property": "relaxed structure and formation energy", "method": {"name": "r²SCAN", "program": "dft", "known_error": "On alloys and other crystals with few anions or none in our tests, it missed measured formation enthalpies by 0.05 eV per atom and volumes by 1.5% on average. Its competing phases and elements may have used any of our builds. Put on one zero, their energies agreed within 0.13 meV per atom in nine of ten, but about one magnetic run in fifty ended in another state."}, "notes": ["A learned potential took the relaxation's first steps, and DFT finished it. No distortion of lower symmetry was looked for, except any that an order of spins or orbitals brings, so the crystal may be unstable against one.", "The hull is built from a list of measured and predicted phases of these elements, in the same method. Most of those were relaxed by a learned potential and then loosely by DFT, which in a few left the potential's cell as it was.", "In our tests the cohesive energies of 22 transition metals missed by 0.4 eV per atom on average, and a compound carries its elements' errors in proportion.", "The states at the Fermi level are averaged over about 0.1 eV.", "A label such as La1 counts that element's sites, in the structure's order.", "The formation energy is relative to double hcp La, hcp Mg and ferromagnetic fcc Ni.", "Our list of phases has no other structure of this formula, so none was compared."], "caution": "Some of these results are doubtful; see the notes after them.", "values": {"formation_energy_eV_per_atom": -0.182, "energy_above_hull_meV_per_atom": 8, "cohesive_energy_eV_per_atom": 3.4, "band_gap_eV": 0.0, "states_at_fermi_level_per_eV_per_atom": 0.85, "unenhanced_sommerfeld_coefficient_mJ_per_K2_per_mol_of_atoms": 2.0, "density_g_per_cm3": 4.92, "volume_Å3_per_atom": 27.85, "magnetic_order": "antiferromagnetic", "kind_of_order_is_decided_in_this_method": false, "net_moment_μB_per_formula_unit": 0.0, "dimensions_of_bonding": 3, "is_polar": false, "nearest_neighbours_Å": {"La–Ni": 2.84, "Mg–Ni": 3.11, "La–Mg": 3.33}, "neighbours": {"La1": "8 Mg at 3.40 Å and 4 La (2 at 3.55 and 2 at 3.81 Å) [cuboctahedron]", "La2": "4 Ni at 3.02 Å, 6 Mg (2 at 3.42 and 4 at 3.53 Å) and 4 La (2 at 3.81 and 2 at 3.92 Å)", "La3": "8 Mg (4 at 3.42 and 4 at 3.59 Å) and 5 La (1 at 3.55, 2 at 3.81 and 2 at 3.91 Å)", "La4": "4 Ni at 3.07 Å, 6 Mg (2 at 3.48 and 4 at 3.58 Å) and 4 La (2 at 3.81 and 2 at 3.88 Å)", "La5": "2 Ni at 2.84 Å (84° apart), 6 Mg (2 at 3.33, 2 at 3.37 and 2 at 3.68 Å) and 6 La at 3.81 to 3.92 Å", "Mg1": "4 Ni at 3.25 Å and 8 La (4 at 3.42 and 4 at 3.48 Å)", "Mg2 and Mg3": "1 Mg at 3.15 to 3.17 Å, 1 Ni at 3.11 to 3.31 Å and 8 La at 3.33 to 3.68 Å", "Ni": "6 La (2 at 2.84, 2 at 3.02 and 2 at 3.07 Å) and 3 Mg (1 at 3.11, 1 at 3.25 and 1 at 3.31 Å)"}, "shortest_distances_of_other_pairs_Å": {"Ni–Ni": 3.81}, "lowest_mixture_of_other_formulas": [{"formula": "La12MgNi6", "space_group": "Im-3", "share_of_atoms": 0.528, "formation_energy_eV_per_atom": -0.224, "structure_is_from": "Alexandria"}, {"formula": "LaMg3", "space_group": "Fm-3m", "share_of_atoms": 0.389, "formation_energy_eV_per_atom": -0.152, "structure_is_from": "the Materials Project"}, {"formula": "LaMg2", "space_group": "Fd-3m", "share_of_atoms": 0.083, "formation_energy_eV_per_atom": -0.15, "structure_is_from": "the Materials Project"}], "energy_above_that_mixture_meV_per_atom": 8}, "structure": {"cell": {"a": 15.355, "b": 22.867, "c": 3.807}, "sites": [["La", "2a", 0, 0, 0], ["La", "4g", 0.3148, 0, 0], ["La", "4i", 0, 0.1555, 0], ["La", "4i", 0, 0.3727, 0], ["La", "8p", 0.246, 0.3333, 0], ["Mg", "2c", 0.5, 0, 0.5], ["Mg", "8q", 0.1025, 0.2592, 0.5], ["Mg", "8q", 0.1514, 0.0693, 0.5], ["Ni", "8q", 0.1512, 0.4003, 0.5]], "relaxed_in": "r²SCAN", "before_relaxation": {"source": "a calculated one from the Alexandria database", "space_group": "Cmmm", "cell": {"a": 15.18, "b": 22.807, "c": 3.835}, "sites": [["La", "2a", 0, 0, 0], ["La", "4g", 0.3127, 0, 0], ["La", "4i", 0, 0.1555, 0], ["La", "4i", 0, 0.3725, 0], ["La", "8p", 0.2474, 0.3325, 0], ["Mg", "2c", 0.5, 0, 0.5], ["Mg", "8q", 0.1037, 0.259, 0.5], ["Mg", "8q", 0.1498, 0.0702, 0.5], ["Ni", "8q", 0.1497, 0.401, 0.5]]}}, "notes_on_the_results": {"notes": ["The relaxed crystal is itself among the listed phases, one from Alexandria.", "The magnetic order is undecided, since the lowest states are too close to rank with confidence. DFT often gives a metal weak moments that the real one lacks, so this one's may not be real."]}, "run_times": {"relaxation_and_ground_state": ["The learned potential PET-OMat, first guess at the structure, which DFT may not use (24 atoms): 11 s on 4 vCPUs (AMD EPYC).", "r²SCAN single point (24 atoms, 18 k-points, spin-polarised): 3 s on one H100 GPU.", "r²SCAN single point, 14 runs: from 13 s (24 atoms, 56 k-points, light settings) to 2.4 min (48 atoms, 40 k-points, spin-polarised, light settings) on 16 vCPUs, summing to 15 min.", "r²SCAN single point, 5 runs (spin-polarised, light settings): from 56 s (24 atoms, 80 k-points) to 6.0 min (48 atoms, 40 k-points) on 4 vCPUs, summing to 19 min.", "r²SCAN relaxation (24 atoms, 64 k-points, spin-polarised, 6 steps): 70 s on 16 vCPUs (AMD EPYC).", "r²SCAN single point with band energies (48 atoms, 84 k-points, bands at 54 k-points, spin-polarised): 14 min on 16 vCPUs (Intel Xeon).", "Together these used 9.4 vCPU-hours and 3 s of an H100."]}}